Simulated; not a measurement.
{"formula": "Sc2PtSi2", "space_group": "C2/m", "property": "magnetic moments under pressure", "method": {"name": "r²SCAN, from cells of slightly less and more volume with the shape and atoms relaxed, at 0 K", "program": "dft", "known_error": "In our tests of r²SCAN on three strongly magnetic metals, the net moment's fall with pressure was within 12% of the measured one in two of them, but three times too small in YFe₂, and in 29 crystals whose d ln m/d ln V was 1 or more, another meta-GGA found no magnetic order in half, and typically differed by a factor of two in the rest."}, "notes": ["The values leave out spin–orbit coupling."], "caution": "Some of these results are doubtful; see the notes after them.", "values": {"log_moment_slope_with_log_volume": null, "hydrostatic_bulk_modulus_GPa": 126}, "structure": {"cell": {"a": 9.89, "b": 4.103, "c": 9.599, "beta": 117.15}, "sites": [["Sc", "4i", 0.0018, 0, 0.3216], ["Sc", "4i", 0.1846, 0, 0.104], ["Pt", "4i", 0.2755, 0, 0.6556], ["Si", "4i", 0.3636, 0, 0.4403], ["Si", "4i", 0.4764, 0, 0.1132]], "relaxed_in": "r²SCAN", "starting_structure": "a calculated one, made by putting other elements into a structure from the Materials Project or the Crystallography Open Database and relaxing it with the learned potential PET-OMat"}, "ground_state": {"method": "r²SCAN", "program": "dft", "energy_above_hull_meV_per_atom": 33, "magnetic_order": "ferromagnetic"}, "notes_on_the_results": {"notes": ["With 2% less and more volume (steps of 0.02 in ln V), and the shape and atoms relaxed, in the same magnetic order, the pressure changes by +2.63 and −2.42 GPa, which is a bulk modulus of 126 GPa. Each 1% of volume changes a by 0.22%, b by 0.35% and c by 0.46%, and the angles too.", "The integral of the spin density's size, which is 0.12 μB per atom, changes by −1.16% when squeezed and by −0.20% when stretched. Those make no single slope, as where the spin state changes. The squeezed side alone gives a d ln m/d ln V of 0.58 and the stretched side −0.10, and neither counts as a result.", "The remaining notes are on the crystal's structure and ground state.", "Another structure of this formula, one from OQMD in space group P4/mbm, lies 31 meV per atom below the crystal.", "DFT often gives a metal weak moments that the real one lacks, so this one's may not be real."]}, "run_times": {"this_property": ["r²SCAN relaxation in a fixed cell, 9 runs (10 atoms, 540 k-points, spin-polarised): from 23 s (3 steps) to 2.2 min (5 steps) on 16 vCPUs, summing to 9.1 min."]}}